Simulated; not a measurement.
{"formula": "La4MnOS6", "space_group": "P6_3mc", "property": "Raman spectrum", "method": {"name": "harmonic modes at Γ, from force constants by displacements in r²SCAN, and Born charges and Raman tensors by perturbation theory in PBEsol, with Placzek's formula for a powder's areas at 532 nm and 300 K, off resonance", "program": "The DFT code, with our own scripts for the modes, their symmetries and their areas", "known_error": "In our tests on 11 magnets with a gap, ten of them with a U, half of 62 measured Raman lines were met within 1.2%, and nine in ten within 3.8%."}, "notes": ["Strongest means of largest area. Widths aren't calculated, and a narrow line may stand taller.", "At third order the DFT code takes a magnet only in a GGA without a U, whose gap is usually far too narrow, and the response may then be several times too large. So the lines' areas, the permittivity and any longitudinal frequency are unsettled, and nothing that rests on them counts as a value.", "Only a few kinds of bond are examined in naming a mode's motion, so it may also stretch others.", "Scattering by magnons is left out.", "The remaining notes are on the crystal's structure and ground state.", "r²SCAN can choose the wrong magnetic order, or give one to a crystal that really has none."], "caution": "Some of these results are doubtful; see the notes after them.", "values": {"lines_allowed_by_symmetry": 31, "strongest_line_cm-1": null, "strongest_line_percent_of_area": null, "strongest_line_efficiency_1e-9_per_cm_per_sr": null, "total_efficiency_1e-9_per_cm_per_sr": null, "lines": [{"frequency_cm-1": 31, "symmetry": "E2", "area_percent_of_strongest": null, "kinetic_energy_and_motion": "La 85%"}, {"frequency_cm-1": 68, "symmetry": "E1", "area_percent_of_strongest": null, "kinetic_energy_and_motion": "La 82%, S 17%"}, {"frequency_cm-1": 72, "symmetry": "E2", "area_percent_of_strongest": null, "kinetic_energy_and_motion": "La 39%, Mn 36%, S 25%"}, {"frequency_cm-1": 79, "symmetry": "A1", "area_percent_of_strongest": null, "kinetic_energy_and_motion": "Mn 82%; stretches Mn–S"}, {"frequency_cm-1": 85, "symmetry": "E2", "area_percent_of_strongest": null, "kinetic_energy_and_motion": "La 84%"}, {"frequency_cm-1": 91, "symmetry": "E1", "area_percent_of_strongest": null, "kinetic_energy_and_motion": "La 66%, S 19%, Mn 15%"}, {"frequency_cm-1": 94, "symmetry": "E1", "area_percent_of_strongest": null, "kinetic_energy_and_motion": "La 71%, Mn 22%"}, {"frequency_cm-1": 104, "symmetry": "E2", "area_percent_of_strongest": null, "kinetic_energy_and_motion": "La 74%"}, {"frequency_cm-1": 131, "symmetry": "E2", "area_percent_of_strongest": null, "kinetic_energy_and_motion": "La 61%, S 21%, Mn 17%"}, {"frequency_cm-1": 146, "symmetry": "E1", "area_percent_of_strongest": null, "kinetic_energy_and_motion": "S 56%, La 36%"}, {"frequency_cm-1": 147, "symmetry": "E1", "area_percent_of_strongest": null, "kinetic_energy_and_motion": "La 51%, S 40%"}, {"frequency_cm-1": 147, "symmetry": "A1", "area_percent_of_strongest": null, "kinetic_energy_and_motion": "La 91%"}, {"frequency_cm-1": 162, "symmetry": "A1", "area_percent_of_strongest": null, "kinetic_energy_and_motion": "S 76%, La 18%; stretches Mn–S"}, {"frequency_cm-1": 176, "symmetry": "E2", "area_percent_of_strongest": null, "kinetic_energy_and_motion": "S 86%"}, {"frequency_cm-1": 184, "symmetry": "E1", "area_percent_of_strongest": null, "kinetic_energy_and_motion": "S 81%"}, {"frequency_cm-1": 187, "symmetry": "E2", "area_percent_of_strongest": null, "kinetic_energy_and_motion": "S 87%"}, {"frequency_cm-1": 187, "symmetry": "A1", "area_percent_of_strongest": null, "kinetic_energy_and_motion": "S 81%, La 17%"}, {"frequency_cm-1": 196, "symmetry": "E2", "area_percent_of_strongest": null, "kinetic_energy_and_motion": "S 78%, Mn 19%"}, {"frequency_cm-1": 198, "symmetry": "E1", "area_percent_of_strongest": null, "kinetic_energy_and_motion": "S 77%, Mn 18%"}, {"frequency_cm-1": 200, "symmetry": "A1", "area_percent_of_strongest": null, "kinetic_energy_and_motion": "La 84%, S 15%"}, {"frequency_cm-1": 219, "symmetry": "E2", "area_percent_of_strongest": null, "kinetic_energy_and_motion": "S 79%, La 16%"}, {"frequency_cm-1": 225, "symmetry": "E2", "area_percent_of_strongest": null, "kinetic_energy_and_motion": "S 84%; stretches Mn–S"}, {"frequency_cm-1": 231, "symmetry": "A1", "area_percent_of_strongest": null, "kinetic_energy_and_motion": "S 93%"}, {"frequency_cm-1": 237, "symmetry": "E1", "area_percent_of_strongest": null, "kinetic_energy_and_motion": "S 87%"}, {"frequency_cm-1": 248, "symmetry": "E1", "area_percent_of_strongest": null, "kinetic_energy_and_motion": "S 89%"}, {"frequency_cm-1": 268, "symmetry": "E2", "area_percent_of_strongest": null, "kinetic_energy_and_motion": "S 89%"}, {"frequency_cm-1": 273, "symmetry": "A1", "area_percent_of_strongest": null, "kinetic_energy_and_motion": "S 90%; stretches Mn–S"}, {"frequency_cm-1": 277, "symmetry": "E1", "area_percent_of_strongest": null, "kinetic_energy_and_motion": "S 89%"}, {"frequency_cm-1": 357, "symmetry": "A1", "area_percent_of_strongest": null, "kinetic_energy_and_motion": "O 94%; stretches La–O"}, {"frequency_cm-1": 374, "symmetry": "E1", "area_percent_of_strongest": null, "kinetic_energy_and_motion": "O 83%, S 15%; stretches La–O"}, {"frequency_cm-1": 377, "symmetry": "E2", "area_percent_of_strongest": null, "kinetic_energy_and_motion": "O 85%; stretches La–O"}], "optical_modes_by_where_symmetry_allows_them": {"Raman": "12E2", "Raman and infrared": "8A1 + 11E1", "neither Raman nor infrared": "3A2 + 9B1 + 3B2"}, "mean_electronic_permittivity_in_PBEsol": null}, "structure": {"cell": {"a": 9.517, "c": 6.855}, "sites": [["La", "2b", "1/3", "2/3", 0], ["La", "6c", 0.1975, 0.8025, 0.4672], ["Mn", "2a", 0, 0, 0.2804], ["O", "2b", "1/3", "2/3", 0.3459], ["S", "6c", 0.1231, 0.8769, 0.0679], ["S", "6c", 0.4693, 0.5307, 0.7453]], "relaxed_in": "r²SCAN", "starting_structure": "a measured one from the Crystallography Open Database"}, "ground_state": {"method": "r²SCAN", "program": "dft", "energy_above_hull_meV_per_atom": 15, "magnetic_order": "antiferromagnetic"}, "notes_on_the_results": {"notes": ["Its lines under 50 cm⁻¹ aren't counted among the strongest, in the shares or in the efficiencies. They lie close to the laser's own line, and their areas go nearly as the inverse square of an unsure frequency. As calculated, and in percent of the strongest line above 50 cm⁻¹, the area is 4 at 31 cm⁻¹.", "By the unsettled areas, the line of largest area above 50 cm⁻¹, at 79 cm⁻¹ and of symmetry A1, has an efficiency of 868 × 10⁻⁹ per cm and steradian, and 17% of the area of all the transverse lines above 50 cm⁻¹. Together, they have 5112 × 10⁻⁹ per cm and steradian.", "The line at 147 cm⁻¹ is 75% as strong as the strongest, so the calculation's error could make them change places.", "In the vibration at 79 cm⁻¹, with the largest move of an atom taken as 0.1 Å, the first-order changes of length include −0.04 to +0.07 Å for Mn–S (2.50 to 2.83 Å long, and changing most at 2.83) and 0.00 to +0.02 Å for La–S (2.84 to 3.26 Å long, and changing most at 3.00).", "For the three strongest lines above 50 cm⁻¹ by the unsettled areas, the sites with at least 15% of the kinetic energy are: Mn (82%) in the A1 line at 79 cm⁻¹; La1 (62%) and La2 (28%) in the A1 line at 147 cm⁻¹; S2 (91%) in the A1 line at 231 cm⁻¹. An element's sites are numbered in the structure's order.", "With a least direct gap of only 1.34 eV in PBEsol, the Raman strengths are rough, and in our test a gap of 1.2 eV gave ZnO the wrong strongest line. They grow fast as a gap narrows, so any error in the gap shows in them, and a laser of 2.33 eV that is near the real gap, or above it, gives other strengths, by resonance.", "Polar modes are given at their transverse frequencies, with only the Raman area that is scattered within about 15 cm⁻¹ of those. Their longitudinal and oblique waves scatter at other frequencies, up to 397 cm⁻¹, and are left out of the lines, the total and the shares.", "A separate calculation of its harmonic spectrum, by frozen waves, found no imaginary mode at its own wavevectors.", "The remaining notes are on the crystal's structure and ground state.", "Without a U, the gap in r²SCAN of a compound with moments on an open d shell can be several times too narrow."]}, "run_times": {"this_property": ["r²SCAN finite-difference Γ-point phonons with their ground state (24 atoms, 36 k-points, spin-polarised): 14 min on 16 vCPUs (AMD EPYC).", "PBEsol single point, 2 runs (24 atoms, 36 k-points, spin-polarised): 33 to 38 s each on 4 vCPUs (AMD EPYC).", "PBEsol single point (24 atoms, 96 k-points, spin-polarised): 12 s on 16 vCPUs (AMD EPYC).", "PBEsol DFPT Raman tensors and χ⁽²⁾ with their ground state (24 atoms, 36 k-points, 6×6×6 k-mesh for the field's response in a reduced basis, spin-polarised): 76 min on 32 vCPUs (AMD EPYC).", "PBEsol DFPT permittivity and Born charges with their ground state (24 atoms, 36 k-points, further k-points of its own for the field's response, spin-polarised): 1.7 min on 16 vCPUs (AMD EPYC).", "PBEsol single point with band energies, 3 runs (24 atoms, 96 k-points, spin-polarised): from 31 s (bands at 16 k-points) to 57 s (bands at 51 k-points) on 16 vCPUs (AMD EPYC), summing to 2.1 min.", "Together these used 46 vCPU-hours."]}}